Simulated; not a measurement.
{"formula": "C10H17N7O2", "space_group": "P-1", "property": "electric field gradients and quadrupole couplings", "method": {"name": "r²SCAN+rVV10", "program": "dft", "known_error": "In our tests on 74 crystals, 83 quadrupole couplings of various elements lay typically 10% from the measured ones, and within 25% four times in five, though small ones can be far off."}, "notes": ["The gradients are for atoms at rest. Vzz is the tensor's principal value of largest size. A coupling is the size of eQVzz/h, for the isotope's tabulated quadrupole moment Q (Stone, IAEA, INDC(NDS)-0833, 2021). A site's number counts its element's sites in the structure's order.", "Our tests had no ²H, and no ¹⁴N in a molecule. Where water or a CH₃, NH₃ or NH₄ group turns, a measured coupling is an average, and can be far smaller.", "The remaining notes are on the crystal's structure and ground state.", "In a crystal of molecules, the gap in r²SCAN+rVV10 was typically 35 to 45% narrower than by G₀W₀ in our tests."], "caution": "Some of these results are doubtful; see the notes after them.", "values": {"sites": {"C1": {"Vzz_1e21_V_per_m2": 3.18, "asymmetry": 0.08}, "C2": {"Vzz_1e21_V_per_m2": 3.62, "asymmetry": 0.01}, "C3": {"Vzz_1e21_V_per_m2": 3.29, "asymmetry": 0.14}, "C4": {"Vzz_1e21_V_per_m2": 3.12, "asymmetry": 0.63}, "C5": {"Vzz_1e21_V_per_m2": -1.47, "asymmetry": 0.89}, "C6": {"Vzz_1e21_V_per_m2": 1.6, "asymmetry": 0.34}, "C7": {"Vzz_1e21_V_per_m2": 2.71, "asymmetry": 0.44}, "C8": {"Vzz_1e21_V_per_m2": 3.42, "asymmetry": 0.23}, "C9": {"Vzz_1e21_V_per_m2": 2.63, "asymmetry": 0.56}, "C10": {"Vzz_1e21_V_per_m2": 3.17, "asymmetry": 0.16}, "H1": {"Vzz_1e21_V_per_m2": 2.69, "asymmetry": 0.08, "isotope": "2H", "quadrupole_coupling_size_MHz": 0.186, "highest_NQR_line_MHz": 0.143}, "H2": {"Vzz_1e21_V_per_m2": 2.67, "asymmetry": 0.06, "isotope": "2H", "quadrupole_coupling_size_MHz": 0.185, "highest_NQR_line_MHz": 0.141}, "H3": {"Vzz_1e21_V_per_m2": 2.79, "asymmetry": 0.08, "isotope": "2H", "quadrupole_coupling_size_MHz": 0.193, "highest_NQR_line_MHz": 0.148}, "H4": {"Vzz_1e21_V_per_m2": 2.69, "asymmetry": 0.09, "isotope": "2H", "quadrupole_coupling_size_MHz": 0.186, "highest_NQR_line_MHz": 0.144}, "H5": {"Vzz_1e21_V_per_m2": 2.79, "asymmetry": 0.06, "isotope": "2H", "quadrupole_coupling_size_MHz": 0.193, "highest_NQR_line_MHz": 0.147}, "H6": {"Vzz_1e21_V_per_m2": 2.66, "asymmetry": 0.06, "isotope": "2H", "quadrupole_coupling_size_MHz": 0.184, "highest_NQR_line_MHz": 0.141}, "H7": {"Vzz_1e21_V_per_m2": 2.69, "asymmetry": 0.09, "isotope": "2H", "quadrupole_coupling_size_MHz": 0.186, "highest_NQR_line_MHz": 0.143}, "H8": {"Vzz_1e21_V_per_m2": 2.69, "asymmetry": 0.08, "isotope": "2H", "quadrupole_coupling_size_MHz": 0.186, "highest_NQR_line_MHz": 0.143}, "H9": {"Vzz_1e21_V_per_m2": 2.54, "asymmetry": 0.1, "isotope": "2H", "quadrupole_coupling_size_MHz": 0.175, "highest_NQR_line_MHz": 0.136}, "H10": {"Vzz_1e21_V_per_m2": 2.7, "asymmetry": 0.08, "isotope": "2H", "quadrupole_coupling_size_MHz": 0.186, "highest_NQR_line_MHz": 0.144}, "H11": {"Vzz_1e21_V_per_m2": 2.68, "asymmetry": 0.07, "isotope": "2H", "quadrupole_coupling_size_MHz": 0.185, "highest_NQR_line_MHz": 0.142}, "H12": {"Vzz_1e21_V_per_m2": 2.71, "asymmetry": 0.08, "isotope": "2H", "quadrupole_coupling_size_MHz": 0.187, "highest_NQR_line_MHz": 0.144}, "H13": {"Vzz_1e21_V_per_m2": 2.66, "asymmetry": 0.09, "isotope": "2H", "quadrupole_coupling_size_MHz": 0.184, "highest_NQR_line_MHz": 0.142}, "H14": {"Vzz_1e21_V_per_m2": 2.7, "asymmetry": 0.07, "isotope": "2H", "quadrupole_coupling_size_MHz": 0.187, "highest_NQR_line_MHz": 0.143}, "H15": {"Vzz_1e21_V_per_m2": 2.66, "asymmetry": 0.08, "isotope": "2H", "quadrupole_coupling_size_MHz": 0.184, "highest_NQR_line_MHz": 0.142}, "H16": {"Vzz_1e21_V_per_m2": 2.77, "asymmetry": 0.09, "isotope": "2H", "quadrupole_coupling_size_MHz": 0.191, "highest_NQR_line_MHz": 0.148}, "H17": {"Vzz_1e21_V_per_m2": 2.79, "asymmetry": 0.07, "isotope": "2H", "quadrupole_coupling_size_MHz": 0.193, "highest_NQR_line_MHz": 0.148}, "O1": {"Vzz_1e21_V_per_m2": -21.3, "asymmetry": 0.87, "isotope": "17O", "quadrupole_coupling_size_MHz": 13.2, "highest_NQR_line_MHz": 3.57}, "O2": {"Vzz_1e21_V_per_m2": -20.7, "asymmetry": 0.96, "isotope": "17O", "quadrupole_coupling_size_MHz": 12.8, "highest_NQR_line_MHz": 3.41}, "N1": {"Vzz_1e21_V_per_m2": -7.41, "asymmetry": 0.45, "Vzz_axis": "at 87° to its shortest bond (to C)", "isotope": "14N", "quadrupole_coupling_size_MHz": 3.66, "highest_NQR_line_MHz": 3.16}, "N2": {"Vzz_1e21_V_per_m2": -7.83, "asymmetry": 0.08, "Vzz_axis": "at 85° to its shortest bond (to C)", "isotope": "14N", "quadrupole_coupling_size_MHz": 3.87, "highest_NQR_line_MHz": 2.98}, "N3": {"Vzz_1e21_V_per_m2": 6.31, "asymmetry": 0.97, "isotope": "14N", "quadrupole_coupling_size_MHz": 3.12, "highest_NQR_line_MHz": 3.1}, "N4": {"Vzz_1e21_V_per_m2": 8.7, "asymmetry": 0.64, "Vzz_axis": "at 55° to its shortest bond (to C)", "isotope": "14N", "quadrupole_coupling_size_MHz": 4.3, "highest_NQR_line_MHz": 3.91}, "N5": {"Vzz_1e21_V_per_m2": -6.48, "asymmetry": 0.84, "Vzz_axis": "at 55° to its shortest bond (to C)", "isotope": "14N", "quadrupole_coupling_size_MHz": 3.2, "highest_NQR_line_MHz": 3.08}, "N6": {"Vzz_1e21_V_per_m2": -8.02, "asymmetry": 0.05, "Vzz_axis": "at 89° to its shortest bond (to C)", "isotope": "14N", "quadrupole_coupling_size_MHz": 3.96, "highest_NQR_line_MHz": 3.02}, "N7": {"Vzz_1e21_V_per_m2": -1.83, "asymmetry": 0.68, "Vzz_axis": "towards a neighbouring C", "isotope": "14N", "quadrupole_coupling_size_MHz": 0.904, "highest_NQR_line_MHz": 0.832}}}, "structure": {"cell": {"a": 7.377, "b": 9.11, "c": 9.882, "alpha": 80.17, "beta": 72.57, "gamma": 84.14}, "sites": [["C", "2i", 0.0095, 0.183, 0.342], ["C", "2i", 0.1111, 0.8559, 0.1498], ["C", "2i", 0.0922, 0.4421, 0.2343], ["C", "2i", 0.1504, 0.3333, 0.4598], ["C", "2i", 0.1897, 0.2421, 0.6828], ["C", "2i", 0.3254, 0.2598, 0.859], ["C", "2i", 0.355, 0.2887, 0.7067], ["C", "2i", 0.3693, 0.6602, 0.869], ["C", "2i", 0.4389, 0.1901, 0.0504], ["C", "2i", 0.4659, 0.9088, 0.7364], ["H", "2i", -0.031, 0.8288, 0.7698], ["H", "2i", -0.0555, 0.482, 0.2427], ["H", "2i", 0.1261, 0.8961, 0.2431], ["H", "2i", 0.1717, 0.5316, 0.2452], ["H", "2i", 0.0729, 0.0862, 0.3959], ["H", "2i", 0.1434, 0.8082, 0.6034], ["H", "2i", 0.1321, 0.9446, 0.0581], ["H", "2i", 0.2163, 0.7638, 0.1261], ["H", "2i", 0.2062, 0.4412, 0.4545], ["H", "2i", 0.1558, 0.4071, 0.1291], ["H", "2i", 0.2168, 0.6904, 0.8905], ["H", "2i", 0.4185, 0.6116, 0.7699], ["H", "2i", 0.362, 0.0877, 0.0768], ["H", "2i", 0.3189, 0.9521, 0.7475], ["H", "2i", 0.5207, 0.865, 0.6348], ["H", "2i", 0.4491, 0, 0.2636], ["H", "2i", 0.3938, 0.5794, 0.9569], ["O", "2i", 0.3338, 0.6584, 0.3605], ["O", "2i", 0.4701, 0.6613, 0.5266], ["N", "2i", 0.0794, 0.1927, 0.8153], ["N", "2i", 0.0979, 0.3168, 0.3458], ["N", "2i", 0.1306, 0.2277, 0.5694], ["N", "2i", 0.1548, 0.2054, 0.9233], ["N", "2i", 0.4455, 0.2834, 0.9337], ["N", "2i", 0.4728, 0.7919, 0.8545], ["N", "2i", 0.476, 0.6744, 0.3978]], "relaxed_in": "r²SCAN+rVV10", "starting_structure": "a measured one from the Crystallography Open Database"}, "ground_state": {"method": "r²SCAN+rVV10", "program": "dft", "energy_above_hull_meV_per_atom": 291, "magnetic_order": "none"}, "notes_on_the_results": {"notes": ["By Löwdin's projections, N2's p orbital along the axis of Vzz holds 1.54 electrons, and the two across it 1.17 each on average; N4's p orbital along the axis of Vzz holds 0.98 electrons, and the two across it 1.43 each on average; N6's p orbital along the axis of Vzz holds 1.55 electrons, and the two across it 1.17 each on average. These counts move charge from anions to cations, so they compare only between sites with like neighbours, and to about 0.03 electron. In our tests such counts followed large changes of a gradient, but not always those of about 10%.", "Where the asymmetry is near 1, Vzz's sign and axis say little.", "The remaining notes are on the crystal's structure and ground state.", "Its volume ends 9% smaller than in the measured structure from which it began. The calculation leaves out thermal and zero-point expansion."]}, "run_times": {"this_property": ["r²SCAN+rVV10 single point with electric field gradients (72 atoms, 75 k-points): 32 s on 16 vCPUs (AMD EPYC).", "r²SCAN+rVV10 single point (72 atoms, 75 k-points): 49 s on 16 vCPUs (AMD EPYC).", "Together these used 22 vCPU-minutes."]}}